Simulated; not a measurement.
{"formula": "LaYSc4", "space_group": "Cmcm", "property": "orbital make-up of the electronic states", "method": {"name": "r²SCAN, with Löwdin's projections of the states", "program": "our DFT code", "known_error": "In our tests on 61 crystals, our DFT code and VASP agreed within 0.05 eV on a centre and 1 point on a share nine times in ten, but another choice of orbitals often changes a share by 10 to 60% of itself, and typically moves a centre by 0.1 eV, or by 0.3 for an early metal's d and 0.7 for a metal's p."}, "notes": ["Our DFT code projects the states on free atoms' orbitals, made orthogonal by Löwdin's method, and our own script averages over energy, so counts and shares are approximate.", "A shell's centre is the mean energy of the middle 80% of its filled states, over all its element's atoms, and its marks are the means around their 10% and 90% points. Its count includes its share of the bonds, so a formally empty shell has one too.", "Energies are from the Fermi level, and states are counted down to −12 eV, or −17 for La 5d, Y 4d and Sc 3d. A shell may have gaps between its marks, so its centre is a mean and needn't be a level. Weight in a distant band can pull a mark far out, and the centre too.", "Densities of states are of both spins, and are converged to about 5%, except beside narrow peaks and in dips. Those at the Fermi level are averaged over about 0.1 eV, so beside a steep edge they take in its tail.", "The rest of the states lies in shells that aren't named, such as most elements' outer s, or in no orbital, as between the atoms. Most metals' empty p shells aren't projected on, so their neighbours' counts and shares take in part of that weight.", "The d shells of La, Y and Sc are wide enough to take in part of the neighbours' states, so their weight in the filled states and at the Fermi level can be too high.", "The f shell of La is empty in the free atom, so its count is mixed in from other states, and its weight in the filled states and at the Fermi level depends much on the projection."], "caution": "The crystal's structure or ground state is in some doubt; see the notes after the results.", "values": {"filled_shells": {"La 5d": {"electrons_per_atom": 2.9, "centre_eV": -1.17, "lower_mark_eV": -2.3, "upper_mark_eV": -0.3}, "La 4f": {"electrons_per_atom": 0.1, "centre_eV": -0.42, "lower_mark_eV": -1.2, "upper_mark_eV": -0.1}, "Y 4d": {"electrons_per_atom": 2.3, "centre_eV": -1.05, "lower_mark_eV": -2.3, "upper_mark_eV": -0.3}, "Sc 3d": {"electrons_per_atom": 1.7, "centre_eV": -0.8, "lower_mark_eV": -1.9, "upper_mark_eV": -0.2}}, "states_at_the_fermi_level_per_eV_per_atom": 1.26, "mean_states_per_eV_per_atom_in_ranges_from_the_fermi_level": {"−1.5 to 0 eV": 1.25, "−0.3 to 0 eV": 1.24, "0 to 0.3 eV": 1.12, "0 to 1.5 eV": 1.62}, "shares_at_the_fermi_level_percent": {"Sc 3d": 63, "Y 4d": 9, "La 5d": 9, "La 4f": 3, "the rest": 17}, "states_at_the_fermi_level_per_eV_per_atom_of_its_element": {"La 5d": 0.65, "La 4f": 0.2, "Y 4d": 0.68, "Sc 3d": 1.2}}, "structure": {"cell": {"a": 6.58, "b": 18.801, "c": 5.441}, "sites": [["La", "4c", 0, 0.1224, 0.25], ["Y", "4c", 0, 0.6268, 0.25], ["Sc", "8g", 0.2455, 0.4582, 0.25], ["Sc", "8g", 0.2486, 0.2913, 0.25]], "relaxed_in": "r²SCAN", "starting_structure": "a calculated one from the Alexandria database"}, "ground_state": {"method": "r²SCAN", "program": "our DFT code", "energy_above_hull_meV_per_atom": 100, "magnetic_order": "antiferromagnetic"}, "notes_on_the_results": {"notes": ["Within 1.5 eV of the Fermi level the density of states, per eV and atom and averaged over about 0.1 eV, is highest (2.31) at +1.40 eV. Within 1.5 eV of the Fermi level it is lowest (0.67) at −1.40 eV.", "The remaining notes are on the crystal's structure and ground state.", "DFT often gives a metal weak moments that the real one lacks, so this one's may not be real."]}, "run_times": {"this_property": ["Our DFT code, r²SCAN single point with density of states, 2 runs (24 atoms, 126 k-points, 480-point k-mesh for the density of states, spin-polarised): 8.7 to 9.9 min each on 16 vCPUs."]}}